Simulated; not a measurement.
{"series": "Responses to fields and strains: AlN with n Lu on cation sites, in a cell of 48 formula units, stress-free", "what_changes": "the number n", "about": "These values are gathered from the members' own records, and the series may have further members that aren't given here. A pair of members is compared in the methods that have both. The methods disagree on it if two put it in opposite orders, each by more than any stated margin, and it's otherwise too close to tell if one is within that margin. Signs are counted likewise. A percentage is null where the mean size is within the margin. Agreement between methods doesn't show that they're right.", "quantities": [{"quantity": "the wurtzite phase's static permittivity along c", "methods_and_checks": ["DFT, for one domain at 0 K, from structures that the learned potential PET-MAD proposed. Each functional has its own relaxations. Against measurements, the static permittivity of stress-free cells in r²SCAN+rVV10 had errors of −35 to +15% (9 values) in AlN and its alloys."], "members": [{"member": "n = 0 (Al48N48)", "r²SCAN+rVV10": 9.15, "r²SCAN": 9.17, "PBEsol": 9.79, "LDA": 9.53, "HSE06": 9.15}, {"member": "n = 2 (Al46Lu2N48)", "r²SCAN+rVV10": 9.47, "r²SCAN": 9.5, "PBEsol": 10.13, "LDA": 9.87, "HSE06": 9.48}, {"member": "n = 4 (Al44Lu4N48)", "r²SCAN+rVV10": 9.93, "r²SCAN": 9.95, "PBEsol": 10.6, "LDA": 10.33, "HSE06": 9.94}, {"member": "n = 8 (Al40Lu8N48)", "r²SCAN+rVV10": 10.68, "r²SCAN": 10.72, "PBEsol": 11.38, "LDA": 11.11, "HSE06": 10.73}, {"member": "n = 12 (Al36Lu12N48)", "r²SCAN+rVV10": 11.44, "r²SCAN": 11.48, "PBEsol": 12.17, "LDA": 11.91, "HSE06": 11.51}, {"member": "n = 16 (Al32Lu16N48)", "r²SCAN+rVV10": 12.13, "r²SCAN": 12.15, "PBEsol": 12.89, "LDA": 12.62, "HSE06": 12.22}, {"member": "n = 20 (Al28Lu20N48)", "r²SCAN+rVV10": 12.52, "r²SCAN": 12.5, "PBEsol": 13.3, "LDA": 13.07, "HSE06": 12.56}, {"member": "n = 24 (Al24Lu24N48)", "r²SCAN+rVV10": 13.92, "r²SCAN": 13.89, "PBEsol": 14.8, "LDA": 14.63, "HSE06": 14.17}], "agreement": {"margin": 0.05, "all methods": {"on_each_member's_sign": {"agree": 8, "disagree": 0}, "on_each_pair's_order": {"agree": 28, "disagree": 0}}, "r²SCAN against r²SCAN+rVV10": {"on_each_member's_sign": {"agree": 8, "disagree": 0}, "on_each_pair's_order": {"agree": 28, "disagree": 0}, "mean_difference": 0.015, "mean_absolute_difference_as_percent_of_the_mean_size": 0.2, "mean_absolute_difference_in_changes_between_members_as_percent_of_their_mean_size": 1.5}, "PBEsol against r²SCAN+rVV10": {"on_each_member's_sign": {"agree": 8, "disagree": 0}, "on_each_pair's_order": {"agree": 28, "disagree": 0}, "mean_difference": 0.728, "mean_absolute_difference_as_percent_of_the_mean_size": 6.5, "mean_absolute_difference_in_changes_between_members_as_percent_of_their_mean_size": 4.6}, "LDA against r²SCAN+rVV10": {"on_each_member's_sign": {"agree": 8, "disagree": 0}, "on_each_pair's_order": {"agree": 28, "disagree": 0}, "mean_difference": 0.479, "mean_absolute_difference_as_percent_of_the_mean_size": 4.3, "mean_absolute_difference_in_changes_between_members_as_percent_of_their_mean_size": 6.0}, "HSE06 against r²SCAN+rVV10": {"on_each_member's_sign": {"agree": 8, "disagree": 0}, "on_each_pair's_order": {"agree": 28, "disagree": 0}, "mean_difference": 0.065, "mean_absolute_difference_as_percent_of_the_mean_size": 0.6, "mean_absolute_difference_in_changes_between_members_as_percent_of_their_mean_size": 4.2}}}, {"quantity": "the wurtzite phase's e33, in C/m²", "methods_and_checks": ["DFT, for one domain at 0 K, from structures that the learned potential PET-MAD proposed. Each functional has its own relaxations. Against measurements, the constants e of stress-free cells in r²SCAN+rVV10 had errors of −13 to +24% (14 values) in AlN and its alloys."], "members": [{"member": "n = 0 (Al48N48)", "r²SCAN+rVV10": 1.51, "r²SCAN": 1.46, "PBEsol": 1.59, "LDA": 1.64, "HSE06": 1.53}, {"member": "n = 2 (Al46Lu2N48)", "r²SCAN+rVV10": 1.58, "r²SCAN": 1.53, "PBEsol": 1.65, "LDA": 1.71, "HSE06": 1.6}, {"member": "n = 4 (Al44Lu4N48)", "r²SCAN+rVV10": 1.71, "r²SCAN": 1.65, "PBEsol": 1.78, "LDA": 1.85, "HSE06": 1.73}, {"member": "n = 8 (Al40Lu8N48)", "r²SCAN+rVV10": 1.85, "r²SCAN": 1.79, "PBEsol": 1.93, "LDA": 2.01, "HSE06": 1.87}, {"member": "n = 12 (Al36Lu12N48)", "r²SCAN+rVV10": 2.01, "r²SCAN": 1.94, "PBEsol": 2.09, "LDA": 2.18, "HSE06": 2.02}, {"member": "n = 16 (Al32Lu16N48)", "r²SCAN+rVV10": 2.16, "r²SCAN": 2.09, "PBEsol": 2.25, "LDA": 2.34, "HSE06": 2.17}, {"member": "n = 20 (Al28Lu20N48)", "r²SCAN+rVV10": 2.3, "r²SCAN": 2.21, "PBEsol": 2.38, "LDA": 2.49, "HSE06": 2.3}, {"member": "n = 24 (Al24Lu24N48)", "r²SCAN+rVV10": 2.72, "r²SCAN": 2.62, "PBEsol": 2.83, "LDA": 2.98, "HSE06": 2.74}], "agreement": {"margin": 0.015, "all methods": {"on_each_member's_sign": {"agree": 8, "disagree": 0}, "on_each_pair's_order": {"agree": 28, "disagree": 0}}, "r²SCAN against r²SCAN+rVV10": {"on_each_member's_sign": {"agree": 8, "disagree": 0}, "on_each_pair's_order": {"agree": 28, "disagree": 0}, "mean_difference": -0.0688, "mean_absolute_difference_as_percent_of_the_mean_size": 3.5, "mean_absolute_difference_in_changes_between_members_as_percent_of_their_mean_size": 4.3}, "PBEsol against r²SCAN+rVV10": {"on_each_member's_sign": {"agree": 8, "disagree": 0}, "on_each_pair's_order": {"agree": 28, "disagree": 0}, "mean_difference": 0.0825, "mean_absolute_difference_as_percent_of_the_mean_size": 4.2, "mean_absolute_difference_in_changes_between_members_as_percent_of_their_mean_size": 2.8}, "LDA against r²SCAN+rVV10": {"on_each_member's_sign": {"agree": 8, "disagree": 0}, "on_each_pair's_order": {"agree": 28, "disagree": 0}, "mean_difference": 0.17, "mean_absolute_difference_as_percent_of_the_mean_size": 8.6, "mean_absolute_difference_in_changes_between_members_as_percent_of_their_mean_size": 9.9}, "HSE06 against r²SCAN+rVV10": {"on_each_member's_sign": {"agree": 8, "disagree": 0}, "on_each_pair's_order": {"agree": 28, "disagree": 0}, "mean_difference": 0.015, "mean_absolute_difference_as_percent_of_the_mean_size": 0.8, "mean_absolute_difference_in_changes_between_members_as_percent_of_their_mean_size": 1.6}}}, {"quantity": "the wurtzite phase's d33 with its plane clamped, in pm/V", "methods_and_checks": ["DFT, for one domain at 0 K, from structures that the learned potential PET-MAD proposed. Each functional has its own relaxations. Against measurements, the constants d of stress-free cells in r²SCAN+rVV10 had errors of −22 to +28% (9 values) in AlN and its alloys."], "members": [{"member": "n = 0 (Al48N48)", "r²SCAN+rVV10": 3.92, "r²SCAN": 3.81, "PBEsol": 4.48, "LDA": 4.43, "HSE06": 4.02}, {"member": "n = 2 (Al46Lu2N48)", "r²SCAN+rVV10": 4.41, "r²SCAN": 4.28, "PBEsol": 5.02, "LDA": 4.97, "HSE06": 4.54}, {"member": "n = 4 (Al44Lu4N48)", "r²SCAN+rVV10": 5.17, "r²SCAN": 5.01, "PBEsol": 5.87, "LDA": 5.84, "HSE06": 5.32}, {"member": "n = 8 (Al40Lu8N48)", "r²SCAN+rVV10": 6.37, "r²SCAN": 6.17, "PBEsol": 7.25, "LDA": 7.23, "HSE06": 6.55}, {"member": "n = 12 (Al36Lu12N48)", "r²SCAN+rVV10": 7.67, "r²SCAN": 7.43, "PBEsol": 8.76, "LDA": 8.76, "HSE06": 7.81}, {"member": "n = 16 (Al32Lu16N48)", "r²SCAN+rVV10": 9.47, "r²SCAN": 9.11, "PBEsol": 10.79, "LDA": 10.79, "HSE06": 9.63}, {"member": "n = 20 (Al28Lu20N48)", "r²SCAN+rVV10": 11.64, "r²SCAN": 11.08, "PBEsol": 13.2, "LDA": 13.33, "HSE06": 11.84}, {"member": "n = 24 (Al24Lu24N48)", "r²SCAN+rVV10": 16.02, "r²SCAN": 15.26, "PBEsol": 18.49, "LDA": 18.82, "HSE06": 16.45}], "agreement": {"margin": 0.05, "all methods": {"on_each_member's_sign": {"agree": 8, "disagree": 0}, "on_each_pair's_order": {"agree": 28, "disagree": 0}}, "r²SCAN against r²SCAN+rVV10": {"on_each_member's_sign": {"agree": 8, "disagree": 0}, "on_each_pair's_order": {"agree": 28, "disagree": 0}, "mean_difference": -0.315, "mean_absolute_difference_as_percent_of_the_mean_size": 3.9, "mean_absolute_difference_in_changes_between_members_as_percent_of_their_mean_size": 5.4}, "PBEsol against r²SCAN+rVV10": {"on_each_member's_sign": {"agree": 8, "disagree": 0}, "on_each_pair's_order": {"agree": 28, "disagree": 0}, "mean_difference": 1.15, "mean_absolute_difference_as_percent_of_the_mean_size": 14.2, "mean_absolute_difference_in_changes_between_members_as_percent_of_their_mean_size": 15.0}, "LDA against r²SCAN+rVV10": {"on_each_member's_sign": {"agree": 8, "disagree": 0}, "on_each_pair's_order": {"agree": 28, "disagree": 0}, "mean_difference": 1.19, "mean_absolute_difference_as_percent_of_the_mean_size": 14.7, "mean_absolute_difference_in_changes_between_members_as_percent_of_their_mean_size": 17.7}, "HSE06 against r²SCAN+rVV10": {"on_each_member's_sign": {"agree": 8, "disagree": 0}, "on_each_pair's_order": {"agree": 28, "disagree": 0}, "mean_difference": 0.186, "mean_absolute_difference_as_percent_of_the_mean_size": 2.3, "mean_absolute_difference_in_changes_between_members_as_percent_of_their_mean_size": 2.1}}}, {"quantity": "the wurtzite phase's thickness coupling kt², in %", "methods_and_checks": ["DFT, for one domain at 0 K, from structures that the learned potential PET-MAD proposed. Each functional has its own relaxations. Against measurements, the coupling of stress-free cells in r²SCAN+rVV10 had errors of −4 to +94% (7 values) in AlN and its alloys."], "members": [{"member": "n = 0 (Al48N48)", "r²SCAN+rVV10": 6.8, "r²SCAN": 6.4, "PBEsol": 7.6, "LDA": 7.9, "HSE06": 7.1}, {"member": "n = 2 (Al46Lu2N48)", "r²SCAN+rVV10": 7.7, "r²SCAN": 7.2, "PBEsol": 8.5, "LDA": 8.9, "HSE06": 8.0}, {"member": "n = 4 (Al44Lu4N48)", "r²SCAN+rVV10": 9.1, "r²SCAN": 8.6, "PBEsol": 10.0, "LDA": 10.5, "HSE06": 9.5}, {"member": "n = 8 (Al40Lu8N48)", "r²SCAN+rVV10": 11.1, "r²SCAN": 10.4, "PBEsol": 12.2, "LDA": 12.9, "HSE06": 11.4}, {"member": "n = 12 (Al36Lu12N48)", "r²SCAN+rVV10": 13.2, "r²SCAN": 12.4, "PBEsol": 14.5, "LDA": 15.3, "HSE06": 13.4}, {"member": "n = 16 (Al32Lu16N48)", "r²SCAN+rVV10": 16.0, "r²SCAN": 15.0, "PBEsol": 17.5, "LDA": 18.5, "HSE06": 16.2}, {"member": "n = 20 (Al28Lu20N48)", "r²SCAN+rVV10": 19.5, "r²SCAN": 18.1, "PBEsol": 21.1, "LDA": 22.3, "HSE06": 19.7}, {"member": "n = 24 (Al24Lu24N48)", "r²SCAN+rVV10": 26.1, "r²SCAN": 24.5, "PBEsol": 28.5, "LDA": 30.2, "HSE06": 26.5}], "agreement": {"margin": 0.15, "all methods": {"on_each_member's_sign": {"agree": 8, "disagree": 0}, "on_each_pair's_order": {"agree": 28, "disagree": 0}}, "r²SCAN against r²SCAN+rVV10": {"on_each_member's_sign": {"agree": 8, "disagree": 0}, "on_each_pair's_order": {"agree": 28, "disagree": 0}, "mean_difference": -0.862, "mean_absolute_difference_as_percent_of_the_mean_size": 6.3, "mean_absolute_difference_in_changes_between_members_as_percent_of_their_mean_size": 6.7}, "PBEsol against r²SCAN+rVV10": {"on_each_member's_sign": {"agree": 8, "disagree": 0}, "on_each_pair's_order": {"agree": 28, "disagree": 0}, "mean_difference": 1.3, "mean_absolute_difference_as_percent_of_the_mean_size": 9.5, "mean_absolute_difference_in_changes_between_members_as_percent_of_their_mean_size": 7.9}, "LDA against r²SCAN+rVV10": {"on_each_member's_sign": {"agree": 8, "disagree": 0}, "on_each_pair's_order": {"agree": 28, "disagree": 0}, "mean_difference": 2.12, "mean_absolute_difference_as_percent_of_the_mean_size": 15.5, "mean_absolute_difference_in_changes_between_members_as_percent_of_their_mean_size": 15.0}, "HSE06 against r²SCAN+rVV10": {"on_each_member's_sign": {"agree": 8, "disagree": 0}, "on_each_pair's_order": {"agree": 28, "disagree": 0}, "mean_difference": 0.287, "mean_absolute_difference_as_percent_of_the_mean_size": 2.1, "mean_absolute_difference_in_changes_between_members_as_percent_of_their_mean_size": 1.2}}}, {"quantity": "the wurtzite phase's C33, in GPa", "methods_and_checks": ["DFT, for one domain at 0 K, from structures that the learned potential PET-MAD proposed. Each functional has its own relaxations. Against measurements, the stiffness of stress-free cells in r²SCAN+rVV10 had errors of −16 to +14% (19 values) in AlN and its alloys."], "members": [{"member": "n = 0 (Al48N48)", "r²SCAN+rVV10": 384.0, "r²SCAN": 384.0, "PBEsol": 354.0, "LDA": 371.0, "HSE06": 381.0}, {"member": "n = 2 (Al46Lu2N48)", "r²SCAN+rVV10": 357.0, "r²SCAN": 357.0, "PBEsol": 329.0, "LDA": 344.0, "HSE06": 353.0}, {"member": "n = 4 (Al44Lu4N48)", "r²SCAN+rVV10": 330.0, "r²SCAN": 330.0, "PBEsol": 303.0, "LDA": 317.0, "HSE06": 326.0}, {"member": "n = 8 (Al40Lu8N48)", "r²SCAN+rVV10": 291.0, "r²SCAN": 291.0, "PBEsol": 266.0, "LDA": 277.0, "HSE06": 286.0}, {"member": "n = 12 (Al36Lu12N48)", "r²SCAN+rVV10": 262.0, "r²SCAN": 262.0, "PBEsol": 239.0, "LDA": 249.0, "HSE06": 258.0}, {"member": "n = 16 (Al32Lu16N48)", "r²SCAN+rVV10": 228.0, "r²SCAN": 229.0, "PBEsol": 209.0, "LDA": 217.0, "HSE06": 225.0}, {"member": "n = 20 (Al28Lu20N48)", "r²SCAN+rVV10": 198.0, "r²SCAN": 200.0, "PBEsol": 180.0, "LDA": 187.0, "HSE06": 194.0}, {"member": "n = 24 (Al24Lu24N48)", "r²SCAN+rVV10": 170.0, "r²SCAN": 171.0, "PBEsol": 153.0, "LDA": 158.0, "HSE06": 167.0}], "agreement": {"margin": 1.5, "all methods": {"on_each_member's_sign": {"agree": 8, "disagree": 0}, "on_each_pair's_order": {"agree": 28, "disagree": 0}}, "r²SCAN against r²SCAN+rVV10": {"on_each_member's_sign": {"agree": 8, "disagree": 0}, "on_each_pair's_order": {"agree": 28, "disagree": 0}, "mean_difference": 0.5, "mean_absolute_difference_as_percent_of_the_mean_size": 0.2, "mean_absolute_difference_in_changes_between_members_as_percent_of_their_mean_size": 0.8}, "PBEsol against r²SCAN+rVV10": {"on_each_member's_sign": {"agree": 8, "disagree": 0}, "on_each_pair's_order": {"agree": 28, "disagree": 0}, "mean_difference": -23.4, "mean_absolute_difference_as_percent_of_the_mean_size": 8.4, "mean_absolute_difference_in_changes_between_members_as_percent_of_their_mean_size": 6.4}, "LDA against r²SCAN+rVV10": {"on_each_member's_sign": {"agree": 8, "disagree": 0}, "on_each_pair's_order": {"agree": 28, "disagree": 0}, "mean_difference": -12.5, "mean_absolute_difference_as_percent_of_the_mean_size": 4.5, "mean_absolute_difference_in_changes_between_members_as_percent_of_their_mean_size": 1.3}, "HSE06 against r²SCAN+rVV10": {"on_each_member's_sign": {"agree": 8, "disagree": 0}, "on_each_pair's_order": {"agree": 28, "disagree": 0}, "mean_difference": -3.75, "mean_absolute_difference_as_percent_of_the_mean_size": 1.4, "mean_absolute_difference_in_changes_between_members_as_percent_of_their_mean_size": 0.8}}}]}